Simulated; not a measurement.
{"formula": "BaCoNb2O8", "space_group": "P-1", "property": "phonon spectrum", "method": {"name": "harmonic phonons by finite displacements in r²SCAN+U", "program": "The DFT code for the forces and phonopy 4.13 for the interpolation, with our own scripts for the force constants and sums", "known_error": "In our tests of r²SCAN on magnetic insulators, mostly with a U, the highest optical frequency at Γ, without any longitudinal shift, was typically 1% from the measured one and at worst 35% (17 crystals), and the entropy, which lacks the spins' part, up to 22% too low (4)."}, "notes": ["The force constants are from frozen waves at 8 distinct wavevectors, on a superlattice that is at least 9 Å across.", "The LO–TO splitting is from Born charges and ε∞ found by perturbation theory with PBEsol+U, on the crystal as relaxed in PBEsol+U, with a U of 3.32 eV on Co, so the longitudinal modes and the highest frequency are less sure than the rest.", "The optical frequencies at Γ are without the shift of the longitudinal modes.", "The sums over the modes are given whether or not the crystal survives to each temperature, and leave out anharmonicity, thermal expansion and the spins' part.", "An instability between the calculated wavevectors could be missed, as could a weak one to a uniform strain.", "The Debye temperature is that of a Debye spectrum with the same mean frequency, and can lie far from the usual one, which rests on the sound waves.", "The dispersion's lines are in the reciprocal axes of the conventional cell, and run from Γ up to the wave that doubles the primitive cell. A point with * is interpolated, which is least sure for the lowest branches, and can make a real mode imaginary. At ζ = 0 the longitudinal modes have their shift for that direction. On a superlattice under 10 Å across, a low mode with * can be off by half or more, as one was in our test of HfVGe. Here the interpolation may well make the lowest modes too soft.", "Wavevectors q are in the reciprocal axes of the conventional cell.", "The remaining notes are on the crystal's structure and ground state.", "In our tests on oxides, the gap in r²SCAN with a U missed measured ones by 0.5 eV on average, and was about as often too wide as too narrow.", "r²SCAN+U can choose the wrong magnetic order, or give one to a crystal that really has none."], "caution": "Some of these results are doubtful; see the notes after them.", "structure": {"cell": {"a": 4.931, "b": 5.415, "c": 7.437, "alpha": 81.2, "beta": 84.14, "gamma": 63.69}, "sites": [["Ba", "1a", 0, 0, 0], ["Co", "1b", 0, 0, 0.5], ["Nb", "2i", 0.2728, 0.4334, 0.6568], ["O", "2i", 0.0208, 0.2562, 0.6357], ["O", "2i", 0.0503, 0.208, 0.2929], ["O", "2i", 0.4089, 0.7445, 0.5296], ["O", "2i", 0.4096, 0.2982, 0.8791]], "relaxed_in": "r²SCAN+U (U = 2.3 eV on Co)", "starting_structure": "a calculated one from the Alexandria database"}, "values": {"has_imaginary_modes": false, "highest_frequency_cm-1": 899, "optical_frequencies_at_gamma_cm-1": [66, 69, 125, 125, 147, 168, 193, 194, 201, 221, 268, 274, 288, 294, 310, 342, 368, 370, 404, 410, 453, 462, 482, 521, 522, 571, 594, 642, 650, 722, 759, 847, 892], "highest_longitudinal_frequency_at_gamma_cm-1": 893, "frequencies_at_zone_boundary_cm-1": {"q = (0, 1/2, 0)": [30, 61, 72, 88, 104, 112, 135, 139, 158, 204, 205, 220, 240, 249, 251, 266, 275, 287, 325, 387, 391, 421, 425, 439, 474, 491, 534, 559, 592, 634, 651, 690, 729, 773, 869, 873], "q = (1/2, 0, 1/2)": [39, 67, 79, 88, 91, 103, 126, 157, 169, 184, 192, 218, 226, 238, 257, 280, 286, 321, 345, 364, 373, 404, 427, 450, 482, 490, 523, 529, 562, 626, 667, 724, 728, 754, 860, 875], "q = (1/2, 0, 0)": [39, 57, 88, 88, 100, 107, 116, 148, 164, 187, 197, 208, 228, 254, 260, 270, 282, 322, 339, 365, 368, 406, 435, 445, 482, 486, 521, 529, 585, 622, 656, 716, 742, 752, 861, 871], "q = (1/2, 1/2, 0)": [41, 62, 69, 90, 104, 128, 128, 140, 183, 194, 200, 224, 235, 243, 256, 263, 265, 309, 334, 368, 401, 431, 438, 440, 450, 484, 524, 536, 608, 616, 643, 701, 734, 782, 863, 869], "q = (0, 0, 1/2)": [41, 46, 56, 57, 82, 104, 125, 145, 189, 190, 200, 202, 228, 265, 277, 288, 294, 307, 354, 367, 371, 400, 411, 454, 466, 481, 521, 522, 566, 595, 651, 654, 758, 769, 892, 893], "q = (0, 1/2, 1/2)": [44, 59, 75, 94, 98, 112, 134, 134, 166, 200, 206, 219, 242, 248, 256, 263, 273, 290, 336, 383, 394, 417, 429, 437, 476, 491, 530, 551, 592, 636, 664, 676, 725, 779, 856, 882], "q = (1/2, 1/2, 1/2)": [54, 63, 72, 88, 97, 126, 127, 143, 179, 187, 206, 226, 234, 248, 258, 264, 265, 310, 343, 366, 406, 427, 431, 440, 449, 485, 522, 534, 597, 614, 654, 705, 726, 780, 868, 868]}, "dispersion_cm-1": {"(ζ, 0, 0)": {"ζ = 0": [0, 0, 0, 68, 76, 125, 125, 147, 170, 194, 194, 201, 222, 274, 281, 294, 308, 310, 351, 370, 376, 404, 410, 455, 465, 482, 522, 527, 571, 640, 650, 703, 741, 759, 858, 892], "ζ = 1/4*": [30, 41, 63, 80, 85, 113, 124, 143, 177, 183, 196, 204, 227, 260, 270, 283, 294, 317, 344, 369, 375, 400, 423, 455, 470, 487, 518, 531, 576, 631, 653, 711, 743, 755, 859, 882], "ζ = 1/2": [39, 57, 88, 88, 100, 107, 116, 148, 164, 187, 197, 208, 228, 254, 260, 270, 282, 322, 339, 365, 368, 406, 435, 445, 482, 486, 521, 529, 585, 622, 656, 716, 742, 752, 861, 871]}, "(0, ζ, 0)": {"ζ = 0": [0, 0, 0, 67, 75, 125, 126, 147, 168, 193, 194, 201, 222, 274, 278, 288, 294, 310, 344, 368, 370, 404, 417, 460, 477, 482, 522, 571, 593, 634, 650, 677, 725, 759, 865, 892], "ζ = 1/4*": [41, 45, 65, 77, 86, 110, 129, 136, 177, 189, 203, 204, 220, 259, 263, 277, 293, 308, 328, 372, 386, 408, 429, 446, 476, 486, 526, 566, 600, 632, 650, 685, 721, 770, 867, 883], "ζ = 1/2": [30, 61, 72, 88, 104, 112, 135, 139, 158, 204, 205, 220, 240, 249, 251, 266, 275, 287, 325, 387, 391, 421, 425, 439, 474, 491, 534, 559, 592, 634, 651, 690, 729, 773, 869, 873]}, "(0, 0, ζ)": {"ζ = 0": [0, 0, 0, 66, 70, 125, 147, 152, 168, 194, 201, 202, 224, 269, 274, 288, 294, 310, 351, 368, 370, 404, 410, 453, 463, 482, 522, 522, 571, 595, 650, 651, 759, 763, 885, 892], "ζ = 1/4*": [25, 32, 51, 61, 66, 116, 138, 147, 179, 192, 201, 203, 226, 267, 275, 288, 294, 309, 352, 368, 370, 402, 410, 454, 465, 482, 521, 522, 569, 595, 651, 653, 758, 767, 888, 893], "ζ = 1/2": [41, 46, 56, 57, 82, 104, 125, 145, 189, 190, 200, 202, 228, 265, 277, 288, 294, 307, 354, 367, 371, 400, 411, 454, 466, 481, 521, 522, 566, 595, 651, 654, 758, 769, 892, 893]}}, "density_of_states": {"bin_width_cm-1": 50, "percent_of_modes": [4, 9, 9, 7, 9, 10, 5, 6, 7, 7, 4, 4, 4, 4, 4, 3, 0, 5]}, "mean_frequency_cm-1": 370, "mean_frequency_by_element_cm-1": {"Ba": 79, "Co": 349, "Nb": 256, "O": 437}, "debye_temperature_of_the_mean_frequency_K": 709, "widest_gap_cm-1": 47, "branch_groups": [{"branches": 26, "range_cm-1": [0, 491], "kinetic_energy_percent": {"O": 59, "Nb": 20, "Ba": 12}}, {"branches": 8, "range_cm-1": [511, 800], "kinetic_energy_percent": {"O": 87}}, {"branches": 2, "range_cm-1": [847, 899], "kinetic_energy_percent": {"O": 89, "Nb": 11}}], "zero_point_energy_meV_per_atom": 68.8, "vibrational_free_energy_meV_per_atom": {"50 K": 68, "100 K": 66, "200 K": 55, "298 K": 37, "600 K": -53, "1000 K": -228}, "vibrational_entropy_J_per_K_mol_atoms": {"50 K": 2.3, "100 K": 6.3, "200 K": 14.3, "298 K": 21.0, "600 K": 35.7, "1000 K": 47.8}, "isochoric_heat_capacity_J_per_K_mol_atoms": {"50 K": 3.8, "100 K": 8.3, "200 K": 14.9, "298 K": 18.7, "600 K": 22.9, "1000 K": 24.1}, "isochoric_specific_heat_at_298_K_J_per_g_K": 0.439, "mean_on_site_force_constant_N_per_m": {"Ba": 69, "Co": 530, "Nb": 588, "O": 228}, "rms_displacement_along_one_axis_at_298_K_Å": null, "rms_displacement_along_one_axis_at_0_K_Å": null, "rms_displacement_by_axis_at_298_K_Å": null}, "ground_state": {"method": "r²SCAN+U", "program": "dft", "energy_above_hull_meV_per_atom": 147, "magnetic_order": "antiferromagnetic", "kind_of_order_is_decided_in_this_method": false}, "notes_on_the_results": {"notes": ["No mode is imaginary at the wavevectors that were calculated. Between them the interpolation dips to 14i cm⁻¹ in a few modes, which is probably its own error.", "The zone's boundary is listed only where a wave doubles the cell. The softest mode there has 68% of its kinetic energy on Ba and 24% on O.", "The displacements are unsettled and may be far off, and the sums at 50 to 200 K are less sure than the rest, since they rest on the longest waves, which the interpolation makes too soft.", "The forces are those of its calculated antiferromagnetic order at 0 K.", "The remaining notes are on the crystal's structure and ground state.", "The magnetic order is undecided, since the lowest states are too close to rank with confidence.", "The gap depends on the order: in r²SCAN+U and on the same k-points, another state, with a net moment of 1.0 μB per formula unit, has a gap that is 0.12 eV narrower."]}, "run_times": {"this_property": ["r²SCAN+U single point, 178 runs (spin-polarised): from 52 s (24 atoms, 72 k-points) to 6.0 min (48 atoms, 36 k-points) on 16 vCPUs (Intel Xeon), summing to 7.9 h.", "PBEsol+U single point, 3 runs (24 atoms, spin-polarised): from 18 s (36 k-points) to 60 s (140 k-points) on 16 vCPUs (Intel Xeon), summing to 1.7 min.", "PBEsol+U single point, 2 runs (24 atoms, 24 k-points, spin-polarised, light settings): 25 to 37 s each on 4 vCPUs (Intel Xeon).", "PBEsol+U search for the lowest filling of the orbitals, 2 runs (24 atoms, 12 k-points, spin-polarised, light settings): 18 s to 2.4 min each on 4 vCPUs (Intel Xeon).", "PBEsol+U relaxation (24 atoms, 36 k-points, spin-polarised, 7 steps): 32 s on 16 vCPUs (Intel Xeon).", "PBEsol+U single point with band energies, 3 runs (24 atoms, 140 k-points, spin-polarised): from 73 s (bands at 151 k-points) to 82 s (bands at 15 k-points) on 16 vCPUs (Intel Xeon), summing to 4.0 min.", "PBEsol+U DFPT permittivity and Born charges with their ground state (24 atoms, 80 k-points, further k-points of its own for the field's response, spin-polarised): 8.1 min on 16 vCPUs (Intel Xeon).", "phonopy, phonon spectrum and thermal properties from given force constants (12 atoms): 5 s on 4 vCPUs (AMD EPYC).", "phonopy, phonon density of states from given force constants (12 atoms): 3 s on 4 vCPUs (AMD EPYC).", "phonopy, phonon dispersion from given force constants (12 atoms): 2 s on 4 vCPUs (AMD EPYC).", "Together these used 131 vCPU-hours."]}}